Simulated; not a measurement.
{"title": "HCl breaking the Si–N back bond of (*N)₃SiF, on β-Si₃N₄(10-10) with 4.5 NH₂ and 4.5 NH per nm²", "sort": "cleavage of a back bond", "process": "chemical etching, by neutral molecules or atoms in a vacuum, with no ions, light or solvent", "equation": "(*N)₃SiF + HCl(g) → (*N)₂SiClF + *NH", "notation": "A star marks an atom that is bound to the rest of the solid, a dot a dangling bond, and (g) one molecule or atom in the gas.", "surface": "β-Si₃N₄(10-10) with 4.5 NH₂ and 4.5 NH per nm². On the reacting Si atom, F took the place of NH₂.", "molecules": ["HCl, hydrogen chloride"], "series": [{"series": "A molecule breaks one of a surface atom's bonds (the proton's relay: none; the surface: β-Si₃N₄(10-10) with 4.5 NH₂ and 4.5 NH per nm²; the site: 1; the bond: to *N (a back bond); the atom's end groups: F; the atom's bonds to the solid: 3)", "what_changes": "the etchant", "here": "HCl"}, {"series": "A molecule breaks one of a surface atom's bonds (the etchant: HCl; the proton's relay: none; the surface: β-Si₃N₄(10-10) with 4.5 NH₂ and 4.5 NH per nm²; the site: 1; the bond: to *N (a back bond); the atom's bonds to the solid: 3)", "what_changes": "the atom's end groups", "here": "F"}, {"series": "A molecule breaks one of a surface atom's bonds (the etchant: HCl; the proton's relay: none; the atom's end groups: F; the atom's bonds to the solid: 3; the kind of bond: one to the solid)", "what_changes": "the surface and its site, and where an atom has unlike bonds the one that breaks", "here": "β-Si₃N₄(10-10) with 4.5 NH₂ and 4.5 NH per nm²; site 1; (*N)₃SiF; bond to *N (a back bond)"}, {"series": "A molecule breaks one of a surface atom's bonds (the etchant: HCl; the proton's relay: none; the surface: β-Si₃N₄(10-10) with 4.5 NH₂ and 4.5 NH per nm²; the site: 1; the atom's end groups at first: F; the kind of bond: one to the solid; the earlier steps' gas: HF)", "what_changes": "the number of earlier steps on that atom", "here": "0, (*N)₃SiF, bond to *N (a back bond)"}], "method": {"slab": "The slab was cut from the bulk crystal, with six planes of Si. Its lowest layers are held at the bulk's places, and their cut bonds are capped with H. Its top was annealed with the learned potential PET-MAD-S 1.6, and r²SCAN+rVV10 then chose among several forms. For this record DFT relaxed all but the 48 held atoms of the slab's 118 (Si₃₆N₅₃H₂₈F), in a periodic cell of 11.56 by 11.56 Å at 98° (1.32 nm²) that is 22.5 Å high. The cell's sides and the held atoms' places were set beforehand, with our DFT code, another plane-wave PAW code.", "dft": "Plane-wave PAW DFT in VASP 6.6.1, with a cutoff of 500 eV, the Γ point alone, Gaussian smearing of 0.01 eV and a dipole correction. Each gas is one molecule in a box, at the same cutoff. The PAW datasets are VASP's Cl_h, F_GW_new, H_GW, N_GW_new and Si, whose projectors are applied in real space on slabs. Structures were converged on r²SCAN+rVV10's own forces, to 0.03 eV/Å unless a doubt says otherwise, by our optimiser, in which a learned potential only chooses the next point. Each energy is then a single point from a fresh start, with its total moment held at a whole number. Where a closed shell on a slab had orbitals that polarise easily, or a narrow gap, a start with opposed moments was tried too, and a triplet if that won, if the gap was narrow or, in r²SCAN+rVV10, if one atom had filled and empty levels close together. A molecule with a small gap was tried at other total moments. Other methods began from r²SCAN+rVV10's moments, and on a slab kept an open shell's total. The lowest state is given, and that search can miss a lower one. The values in HSE06-D3(BJ), rev-vdW-DF2 and RPBE are such single points on r²SCAN+rVV10's structures, and not those methods' own minima or saddles. RPBE has no dispersion term, so can put a state that dispersion binds, as it does a large adsorbed molecule, far too high. Short launches in RPBE start each run, seed its spins, and print the charges of r²SCAN+rVV10's orbitals, which they then hold still. Their energies and forces, of which VASP can warn, aren't used. HSE06's exact exchange is on VASP's coarser grid (PRECFOCK = Fast), which by an estimate puts about 1% of such cases off by 0.02 to 0.05 eV, or over 10% of a small value.", "search": "Paths were searched with the potential PET-MAD (PET-MAD-S 1.6, learned from r²SCAN without spin), with D3(BJ) added. From 3 choices of reacting atoms it relaxed 175 poses with the bonds half made, tried to climb from 6 of them to saddles, and drove the bonds from 16 other starts, and found 14 paths, repeats included. 3 of the lowest paths were then tried in DFT. The record gives one that runs downhill from the gas if there is one, and otherwise the lowest, preferring those without side reactions. Each saddle has a negative curvature in DFT, and was followed down on both sides. A lower path, or another reaction altogether, may exist. Any barrier between the gas and the path's start wasn't searched for in DFT. Beside those counts, a second search from 25 new starts, with another learned potential, offered DFT one further path. The lowest product was also sought by a second search, from new starts. Adsorbed forms were then sought again, by 228 relaxations on PET-MAD, this time also keeping those in which a proton passes to a base. Some began on the nearby NH₂ groups, which was only tried for hydrogen halides. DFT relaxed 2 of the new forms, which gave the adsorbed complex.", "clusters": "A value “on a cluster” is the slab's in HSE06-D3(BJ), plus the named method's less HSE06-D3(BJ)'s on H13ClFN5Si4, which is cut from each structure around the reacting atoms, with H on its 10 cut bonds. A gas is its own cluster. Those runs are PySCF's, all-electron and scalar-relativistic (X2C), with density fitting and no counterpoise correction. The functionals are in x2c-TZVPPall with added diffuse functions, and the VV10 and rVV10 terms are evaluated on densities that were converged without them. CCSD(T) is on restricted Hartree–Fock orbitals in x2c-TZVPPall, with a frozen core, and without the empty natural orbitals that MP2 and HSE06 hardly fill. MP2 adds those orbitals and the step to x2c-QZVPPall with diffuse functions, without extrapolating. Whatever the cluster leaves out, such as most of a molecule's binding by dispersion, stays the hybrid's. As a test of the cut, the change from r²SCAN+rVV10 to HSE06-D3(BJ) in the barrier differs by 0.04 eV between cluster and slab, or 2% of that value. In six steps of deposition, ωB97M-V's values on a cluster lay a mean 0.07 eV (6%) from its values on the whole slab in our DFT code, mostly binding more, and 0.19 eV (25%) for one adsorption.", "zero_point_terms": "They are harmonic, from the vibrations of 9 atoms at and around the reacting bonds, with all the others held. DFT's are from central differences of 0.03 Å, which soften the turning of an X–H, so that a free H₂'s or HF's reads up to about 200i cm⁻¹. "}, "known_errors": ["Where 17 saddles from the same search were set against experiments, mostly for small molecules on silicon and metals, r²SCAN+rVV10's energy from the gas was off by 0.38 eV on average (70% of their mean size), and too low in 16. Against seven measured activation energies of eliminations from silanes, halodisilanes and germanes in the gas, r²SCAN+rVV10 with zero-point terms was off by 0.18 eV on average (8%), and missed our mark on the changes between like reactions (0.28 eV off, or about 100% of their mean size). On those molecules ωB97M-V (7%) and CCSD(T) (5%) met our marks. The highest step of one atom's removal didn't predict the measured activation energies of eight whole etches of Si and SiO₂, and missed our mark. Three of those, all by halogens or their atoms, had a stage for which no path to a stable product was found, and the other five were off by 0.8 eV on average (about 80%). These checks, and any counts of repeated searches, are from calculations in our DFT code, another code. The quickest 26 of 28 steps that were searched afresh in both codes had the same sort of outcome, though in one a search found only a part of the path. Their r²SCAN+rVV10 barriers and other energies differed by a mean 0.018 eV (under 2%), and by at most 0.05 eV but for two reaction energies (0.13 and 0.28 eV), whose searches probably found different products. The other 2 weren't compared.", "In a random 44 steps with a whole barrier, a harder search from another seed moved that by a mean 0.04 eV (3%), and lowered no highest saddle by over 0.05 eV, but in two it found only a barrier 0.3 or 0.5 eV (5 or 48%) higher. Of eight with a partial or stray path, it lowered one by 1.05 eV (75% of those barriers' mean). Of 11 with no barrier, it gave a saddle in one. ", "Energies are electronic ones, extrapolated to no smearing, with no zero-point, thermal or entropy terms and no spin–orbit coupling. They hold for this slab and coverage, and the slab's size wasn't varied for this case.", "A lower adsorbed form may still lie nearby. "], "doubts": ["Some of these results are doubtful; see the notes after them."], "reacting_bonds": {"mechanism_searched": "The reacting Si atom gains Cl, and the N atom from which it parts gains H.", "site_and_mechanism": "directly", "bonds_to_form": ["Si79–Cl119", "N65–H120"], "bonds_to_break": ["Cl119–H120", "Si79–N65"]}, "outcome": "Two saddles were found on the path.", "values": [{"quantity": "barrier", "definition": "The energy of saddle 2 less that of the adsorbed complex. It's the path's largest rise from a minimum to a later saddle. The path itself starts 0.97 eV above the latter, and no barrier between those two was calculated.", "eV": {"r²SCAN+rVV10": 2.18, "CCSD(T) on a cluster": 2.29, "HSE06-D3(BJ)": 2.24, "rev-vdW-DF2": 2.07, "RPBE": 2.1, "ωB97M-V on a cluster": 2.23}, "agreement": "The slab's 3 methods with dispersion span 0.17 eV, or 8% of r²SCAN+rVV10's value.", "zero_point_term_to_add_eV": {"r²SCAN+rVV10": -0.05}}, {"quantity": "saddle's energy from the gas", "definition": "The energy of saddle 2 less that of the reactants apart. It's negative where the saddle lies below the gas's level.", "eV": {"r²SCAN+rVV10": 0.84, "CCSD(T) on a cluster": 1.07, "HSE06-D3(BJ)": 0.85, "rev-vdW-DF2": 0.78, "RPBE": 1.29, "ωB97M-V on a cluster": 0.94}, "agreement": "The slab's 3 methods with dispersion agree on the sign, and span 0.07 eV, or 8% of r²SCAN+rVV10's value. RPBE, without dispersion, has the same sign as r²SCAN+rVV10.", "zero_point_term_to_add_eV": {"r²SCAN+rVV10": 0.12}}, {"quantity": "reverse barrier", "definition": "The energy of saddle 2 less that of the path's end. It's the largest such rise on the way back from the path's end.", "eV": {"r²SCAN+rVV10": 0.39, "CCSD(T) on a cluster": 0.49, "HSE06-D3(BJ)": 0.38, "rev-vdW-DF2": 0.31, "RPBE": 0.36, "ωB97M-V on a cluster": 0.44}, "agreement": "The slab's 3 methods with dispersion span 0.08 eV, or 21% of r²SCAN+rVV10's value.", "zero_point_term_to_add_eV": {"r²SCAN+rVV10": -0.02}}, {"quantity": "adsorption energy", "definition": "The energy of the adsorbed complex less that of the reactants apart. It's negative where the gas binds, and includes a proton's move to a base. Only places near the reacting sites were searched.", "eV": {"r²SCAN+rVV10": -1.33, "CCSD(T) on a cluster": -1.22, "HSE06-D3(BJ)": -1.38, "rev-vdW-DF2": -1.3, "RPBE": -0.81, "ωB97M-V on a cluster": -1.29}, "agreement": "The slab's 3 methods with dispersion agree on the sign, and span 0.08 eV, or 6% of r²SCAN+rVV10's value. RPBE, without dispersion, has the same sign as r²SCAN+rVV10.", "zero_point_term_to_add_eV": {"r²SCAN+rVV10": 0.17}}, {"quantity": "reaction energy", "definition": "The energy of the path's end less that of the reactants apart. It's negative where the step releases energy. The product is the minimum in which this path ends, and may not be the lowest.", "eV": {"r²SCAN+rVV10": 0.45, "CCSD(T) on a cluster": 0.58, "HSE06-D3(BJ)": 0.47, "rev-vdW-DF2": 0.46, "RPBE": 0.94, "ωB97M-V on a cluster": 0.5}, "agreement": "The slab's 3 methods with dispersion agree on the sign, and span 0.02 eV, or 4% of r²SCAN+rVV10's value. RPBE, without dispersion, has the same sign as r²SCAN+rVV10.", "zero_point_term_to_add_eV": {"r²SCAN+rVV10": 0.14}}, {"quantity": "reaction energy to the lowest product found", "definition": "The same equation's energy, to the lowest product found, which was built from another form of it by exchanging two groups on the reacting atom, and relaxed by DFT. No path to that product was calculated. This case's series take this value. Its route or site: directly. In it N65 is bonded to H120, Si59 and Si58; Si79 is bonded to F118, N69, N67 and Cl119; Cl119 is bonded to Si79; H120 is bonded to N65.", "eV": {"r²SCAN+rVV10": -0.11, "HSE06-D3(BJ)": -0.05, "rev-vdW-DF2": -0.13, "RPBE": 0.31}, "agreement": "The slab's 3 methods with dispersion agree on the sign, and span 0.08 eV, or 73% of r²SCAN+rVV10's value. RPBE, without dispersion, has the opposite sign to r²SCAN+rVV10."}], "rate_constants": {"about": "log₁₀ of rates in s⁻¹ over one saddle at one site, by harmonic transition-state theory. Each takes its method's energies, and r²SCAN+rVV10's quantum vibrations of the atoms that the zero-point terms cover, with those under 50 cm⁻¹ raised to that. The spread is that of the methods with dispersion. It isn't the whole error, since tunnelling, other paths, anharmonic motion and the other atoms' entropy are left out. None is given where a barrier is too low for the theory, or from a molecule that the method binds by under 3kT. They haven't been checked against measurements, and aren't rates of growth or etching.", "tables": [{"of": "From the gas over saddle 2. It's for a free site and an ideal gas at 1 Torr, and holds while adsorbed molecules mostly desorb again. None is given where they would mostly fill the site.", "rates": [{"celsius": 250, "log10_per_second": {"r²SCAN+rVV10": null, "CCSD(T) on a cluster": -9.3, "HSE06-D3(BJ)": null, "rev-vdW-DF2": null, "RPBE": -11.5, "ωB97M-V on a cluster": null}}, {"celsius": 600, "log10_per_second": {"r²SCAN+rVV10": -3.4, "CCSD(T) on a cluster": -4.7, "HSE06-D3(BJ)": -3.4, "rev-vdW-DF2": -3.0, "RPBE": -6.0, "ωB97M-V on a cluster": -4.0}, "spread_in_decades": 1.7}]}, {"of": "From the adsorbed complex over saddle 2. ", "rates": [{"celsius": 25, "log10_per_second": {"r²SCAN+rVV10": -23.7, "CCSD(T) on a cluster": -25.5, "HSE06-D3(BJ)": -24.6, "rev-vdW-DF2": -21.9, "RPBE": -22.4, "ωB97M-V on a cluster": -24.5}, "spread_in_decades": 3.6}, {"celsius": 250, "log10_per_second": {"r²SCAN+rVV10": -8.1, "CCSD(T) on a cluster": -9.1, "HSE06-D3(BJ)": -8.7, "rev-vdW-DF2": -7.1, "RPBE": -7.4, "ωB97M-V on a cluster": -8.6}, "spread_in_decades": 2.0}, {"celsius": 600, "log10_per_second": {"r²SCAN+rVV10": 0.2, "CCSD(T) on a cluster": -0.4, "HSE06-D3(BJ)": -0.1, "rev-vdW-DF2": 0.8, "RPBE": 0.6, "ωB97M-V on a cluster": -0.1}, "spread_in_decades": 1.2}]}, {"of": "Backwards from the path's end over saddle 2.", "rates": [{"celsius": 25, "log10_per_second": {"r²SCAN+rVV10": 6.2, "CCSD(T) on a cluster": 4.5, "HSE06-D3(BJ)": 6.4, "rev-vdW-DF2": 7.5, "RPBE": 6.8, "ωB97M-V on a cluster": 5.4}, "spread_in_decades": 3.0}, {"celsius": 250, "log10_per_second": {"r²SCAN+rVV10": 8.9, "CCSD(T) on a cluster": 8.0, "HSE06-D3(BJ)": 9.1, "rev-vdW-DF2": 9.7, "RPBE": 9.3, "ωB97M-V on a cluster": 8.5}, "spread_in_decades": 1.7}, {"celsius": 600, "log10_per_second": {"r²SCAN+rVV10": 10.4, "CCSD(T) on a cluster": 9.8, "HSE06-D3(BJ)": 10.5, "rev-vdW-DF2": 10.9, "RPBE": 10.6, "ωB97M-V on a cluster": 10.1}, "spread_in_decades": 1.1}]}]}, "notes": ["In the adsorbed complex a proton is already shared or has passed to a base, and no other bond has changed. That is the lowest state found before the highest saddle."], "states": {"about": "All of these are r²SCAN+rVV10's, unless a key names another method. An atom's number is its place in the cell, and a bonded neighbour is any atom within about 1.3 times the sum of the covalent radii, which at a saddle can be a mere contact. Energies count from the surface before the step, with any arriving gas far away. An imaginary wavenumber is from DFT's curvature along a direction that the optimiser's model gave, so its size is roughly a lower limit. Stiff vibrations are the harmonic ones above 1300 cm⁻¹, of the atoms around the reacting bonds alone. A slab's gap and edges are those of the whole thin slab at its k-points, surface states and underside included, so they aren't the material's own. Where a molecule has no bound empty level, its LUMO is a state of its box. The dipole is the whole cell's, and is positive where its positive end is on top. Bader's charges are from VASP's smooth valence density, in basins that critic2 found, and in tests lay up to 0.23 e from those of our DFT code (about 6% of Si's, and 10% of H's). ", "in_order": [{"state": "the surface before the step", "is": "a minimum", "lengths_Å": {"Si79–N65": 1.71}, "bonded_neighbours_Å": {"N65": "Si79 1.71, Si59 1.74, Si58 1.74", "Si79": "F118 1.62, N69 1.70, N67 1.71, N65 1.71"}, "bader_charges_e": {"N65": -2.32, "Si79": 3.14}, "gap_eV": {"r²SCAN+rVV10": 4.27, "HSE06-D3(BJ)": 4.86}, "band_edges_from_the_vacuum_eV": {"r²SCAN+rVV10": {"highest_filled": -5.01, "lowest_empty": -0.74}, "HSE06-D3(BJ)": {"highest_filled": -5.67, "lowest_empty": -0.81}}, "dipole_e_Å": 0.5}, {"state": "the arriving gas", "is": "a molecule of HCl", "lengths_Å": {"Cl119–H120": 1.28}, "stiff_vibrations_per_cm": [2979], "bonded_neighbours_Å": {"Cl119": "H120 1.28", "H120": "Cl119 1.28"}, "bader_charges_e": {"Cl119": -0.3, "H120": 0.3}, "homo_lumo_gap_eV": {"r²SCAN+rVV10": 7.79, "HSE06-D3(BJ)": 8.3}}, {"state": "the adsorbed complex", "is": "a minimum off the path, the lowest that was found before the step's heavy atoms react, which may lie at another site", "energy_eV": -1.33, "lengths_Å": {"Cl119–H120": 3.48, "H120–N103": 1.04, "Cl119–H113": 2.03}, "stiff_vibrations_per_cm": [2942], "bonded_neighbours_Å": {"N103": "H112 1.02, H120 1.04, H113 1.07, Si80 1.83", "H113": "N103 1.07", "Cl119": "none", "H120": "N103 1.04"}, "bader_charges_e": {"N103": -1.59, "H113": 0.54, "Cl119": -0.8, "H120": 0.53, "sum over the atoms from the gas": -0.27}, "gap_eV": {"r²SCAN+rVV10": 4.19, "HSE06-D3(BJ)": 4.81}, "dipole_e_Å": 0.2, "other_bonds_since_the_reactants": "N103–H120 formed"}, {"state": "the path's start", "is": "a minimum", "energy_eV": -0.37, "lengths_Å": {"Si79–Cl119": 3.94, "N65–H120": 2.0, "Cl119–H120": 1.32, "Si79–N65": 1.74}, "stiff_vibrations_per_cm": [2432], "bonded_neighbours_Å": {"N65": "Si79 1.74, Si59 1.77, Si58 1.77", "Si79": "F118 1.61, N69 1.70, N67 1.71, N65 1.74", "Cl119": "H120 1.32", "H120": "Cl119 1.32"}, "bader_charges_e": {"N65": -2.3, "Si79": 3.14, "Cl119": -0.41, "H120": 0.36, "sum over the atoms from the gas": -0.05}, "gap_eV": {"r²SCAN+rVV10": 4.29, "HSE06-D3(BJ)": 4.91}, "dipole_e_Å": 0.33}, {"state": "saddle 1", "is": "a saddle", "energy_eV": -0.27, "lengths_Å": {"Si79–Cl119": 3.7, "N65–H120": 1.35, "Cl119–H120": 1.56, "Si79–N65": 1.79}, "angles_deg": {"H120–Cl119–Si79": 28, "N65–Si79–Cl119": 50, "Cl119–H120–N65": 179, "Si79–N65–H120": 101}, "imaginary_wavenumber_per_cm": 592, "bonded_neighbours_Å": {"N65": "H120 1.35, Si79 1.79, Si59 1.81, Si58 1.82", "Si79": "F118 1.60, N69 1.70, N67 1.70, N65 1.79", "Cl119": "H120 1.56", "H120": "N65 1.35, Cl119 1.56"}, "bader_charges_e": {"N65": -2.18, "Si79": 3.13, "Cl119": -0.63, "H120": 0.43, "sum over the atoms from the gas": -0.2}, "gap_eV": {"r²SCAN+rVV10": 4.42, "HSE06-D3(BJ)": 5.1}, "dipole_e_Å": 0.06}, {"state": "intermediate 1", "is": "a minimum", "energy_eV": -0.3, "lengths_Å": {"Si79–Cl119": 3.81, "N65–H120": 1.15, "Cl119–H120": 1.81, "Si79–N65": 1.81}}, {"state": "saddle 2", "is": "a saddle", "energy_eV": 0.84, "lengths_Å": {"Si79–Cl119": 2.64, "N65–H120": 1.05, "Cl119–H120": 1.96, "Si79–N65": 1.99}, "angles_deg": {"H120–Cl119–Si79": 59, "N65–Si79–Cl119": 73, "Cl119–H120–N65": 133, "Si79–N65–H120": 95}, "stiff_vibrations_per_cm": [2968], "bonded_neighbours_Å": {"N65": "H120 1.05, Si58 1.83, Si59 1.83, Si79 1.99", "Si79": "F118 1.63, N69 1.73, N67 1.73, N65 1.99, Cl119 2.64", "Cl119": "Si79 2.64", "H120": "N65 1.05"}, "bader_charges_e": {"N65": -2.07, "Si79": 3.04, "Cl119": -0.72, "H120": 0.5, "sum over the atoms from the gas": -0.21}, "gap_eV": {"r²SCAN+rVV10": 3.9, "HSE06-D3(BJ)": 4.79}, "dipole_e_Å": 0.05}, {"state": "the path's end", "is": "a minimum", "energy_eV": 0.45, "lengths_Å": {"Si79–Cl119": 2.09, "N65–H120": 1.02, "Cl119–H120": 2.24, "Si79–N65": 2.88}, "stiff_vibrations_per_cm": [3404], "bonded_neighbours_Å": {"N65": "H120 1.02, Si59 1.73, Si58 1.73", "Si79": "F118 1.62, N67 1.72, N69 1.72, Cl119 2.09", "Cl119": "Si79 2.09", "H120": "N65 1.02"}, "bader_charges_e": {"N65": -2.0, "Si79": 3.07, "Cl119": -0.77, "H120": 0.44, "sum over the atoms from the gas": -0.32}, "gap_eV": {"r²SCAN+rVV10": 4.14, "HSE06-D3(BJ)": 4.75}, "dipole_e_Å": 0.47}]}, "structures": {"about": "Positions in Å of the reacting groups and the atoms that hold them, with the vacuum along +z. The minima and saddles are r²SCAN+rVV10's. The slab is periodic in its plane, so two bonded atoms may be printed a cell apart.", "the path's start": "Si58 -1.41 8.34 11.68; Si59 0.80 6.42 11.68; N65 0.23 7.99 12.24; N67 2.95 8.85 12.31; N69 0.77 10.76 12.31; Si79 1.35 9.22 12.76; F118 1.34 9.16 14.37; Cl119 -0.63 6.90 15.26; H120 -0.25 7.36 14.08", "saddle 1": "Si58 -1.44 8.34 11.69; Si59 0.80 6.39 11.68; N65 0.21 7.96 12.36; N67 2.94 8.84 12.28; N69 0.75 10.75 12.27; Si79 1.37 9.25 12.79; F118 1.39 9.24 14.38; Cl119 -0.64 7.04 14.98; H120 -0.17 7.54 13.58", "saddle 2": "Si58 -1.44 8.37 11.67; Si59 0.83 6.40 11.67; N65 0.22 7.99 12.32; N67 2.92 8.81 12.31; N69 0.72 10.71 12.25; Si79 1.46 9.37 13.05; F118 2.09 10.15 14.34; Cl119 0.46 8.06 15.10; H120 -0.07 7.63 13.26", "the path's end": "Si58 -1.42 8.34 11.65; Si59 0.80 6.42 11.65; N65 0.18 7.94 12.17; N67 3.05 8.95 12.54; N69 0.85 10.85 12.53; Si79 1.91 9.86 13.44; F118 2.75 10.86 14.39; Cl119 1.04 8.80 15.02; H120 0.12 7.87 13.19"}, "notes_on_the_results": {"doubts": ["The path's start lies 0.97 eV above the adsorbed complex. No path up to it was converged, so a higher saddle may lie there."]}, "run_times": ["search for the lowest product with the learned potential PET-MAD and D3(BJ) (120 atoms): 565 s on 16 vCPUs (AMD EPYC).", "search for the step's paths with the learned potential PET-MAD and D3(BJ) (120 atoms): 3,966 s on 16 vCPUs (AMD EPYC).", "starts for a second search with the learned potential PET-MAD and D3(BJ) (120 atoms): 400 s on 8 vCPUs (AMD EPYC).", "searches for saddles and their ends with a learned potential, and not DFT (120 atoms): 87 s on one shared H100.", "single points on a second search's paths with the learned potential PET-MAD and D3(BJ) (120 atoms): 109 s on 4 vCPUs (AMD EPYC).", "first guesses at the step's saddles with the learned potential PET-MAD and D3(BJ) (120 atoms): 303 s on 16 vCPUs (Intel Xeon).", "relaxations with a learned potential, and not DFT (120 atoms): 60 s on one shared H100.", "checks of the proposed structures with the learned potential PET-MAD and D3(BJ) (120 atoms): 50 s on 8 vCPUs (AMD EPYC).", "search for adsorbed complexes with the learned potential PET-MAD and D3(BJ), 2 runs (120 atoms): 608 to 1,197 s each on 16 vCPUs (AMD EPYC, Intel Xeon).", "single points of a molecule or a capped cluster in HSE06-D3(BJ), ωB97M-V, r²SCAN+rVV10, in a triple-zeta basis, in PySCF, 2 runs (2 to 22 atoms): 6 to 196 s each on 8 vCPUs (AMD EPYC).", "CCSD(T) of a molecule or a capped cluster in a triple-zeta basis, with MP2 in a quadruple-zeta one, in PySCF, 6 runs (22 to 24 atoms): 1,107 to 3,019 s each on 16 vCPUs (AMD EPYC).", "CCSD(T) of a molecule or a capped cluster in a triple-zeta basis, with MP2 in a quadruple-zeta one, in PySCF (2 atoms): 8 s on 8 vCPUs (AMD EPYC).", "single points of a molecule or a capped cluster in HSE06-D3(BJ), ωB97M-V, r²SCAN+rVV10, in a triple-zeta basis, in PySCF, 5 runs (24 atoms): 151 to 220 s each on 16 vCPUs (AMD EPYC, Intel Xeon)."]}